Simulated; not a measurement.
{"formula": "Rb2Ba2IrO6", "space_group": "C2/m", "property": "effective masses", "method": {"name": "r²SCAN without spin–orbit coupling or phonons, as the bare bands' conductivity masses, averaged over each edge's carriers at 300 K", "program": "Our DFT code and BoltzTraP2 26.3.1"}, "notes": ["A carrier's mass is the harmonic mean over directions.", "The distance to the next band is the least at one k-point, among the states within 0.1 eV of the edge.", "The masses are averaged over magnetic domains.", "Spin–orbit coupling on its heavy atoms can change the masses markedly.", "The moments are held in their order, which a real crystal may have lost at 300 K. Another order, even of nearly the same energy, can halve or double a heavy mass.", "The remaining notes are on the crystal's structure and ground state.", "With spin–orbit coupling a gap in r²SCAN is usually too narrow, so it needn't be nearer the real one than the gap without.", "The magnetic orders were compared without spin–orbit coupling, which is strong on Ir, and can change which is lowest.", "r²SCAN can choose the wrong magnetic order, or give one to a crystal that really has none."], "caution": "Some of these results are doubtful; see the notes after them.", "values": {"electron_mass_mₑ": 7.0, "electron_masses_by_direction_mₑ": {"along b": 4.7, "at 19° from [101]": 6.2, "at 16° from [10−1]": 20}, "electron_density_of_states_mass_mₑ": 9.6, "effective_density_of_conduction_states_at_300_K_per_cm3": 7.4e+20, "distance_to_the_next_conduction_band_of_its_spin_eV": 0.02, "hole_mass_mₑ": 6.2, "hole_masses_by_direction_mₑ": {"along b": 3.5, "at 8° from a": 6.2, "at 8° from the normal to the ab plane": 28}, "hole_density_of_states_mass_mₑ": 7.9, "effective_density_of_valence_states_at_300_K_per_cm3": 5.6e+20, "distance_to_the_next_valence_band_of_its_spin_eV": 0.01}, "structure": {"cell": {"a": 6.472, "b": 10.736, "c": 6.751, "beta": 104.88}, "sites": [["Rb", "4g", 0, 0.1589, 0], ["Ba", "4h", 0, 0.3386, 0.5], ["Ir", "2c", 0, 0, 0.5], ["O", "4i", 0.1954, 0, 0.3202], ["O", "8j", 0.1744, 0.1309, 0.6658]], "relaxed_in": "r²SCAN", "starting_structure": "a calculated one from the Alexandria database"}, "ground_state": {"method": "r²SCAN", "program": "our DFT code", "energy_above_hull_meV_per_atom": 56, "magnetic_order": "antiferromagnetic"}, "repeats": [{"of": "a calculation of effective masses", "report": ["Carrier masses, on the structure that our DFT code relaxed, by BoltzTraP2 on VASP's bands in r²SCAN without spin–orbit coupling, whose gap is 1.08 eV. They are averaged over the carriers in all of a band edge's valleys at 300 K, with one relaxation time, and over magnetic domains.", "Electrons: 4.67 mₑ along b, 6.11 at 19° from [101] and 19.6 at 16° from [10−1], with a harmonic mean of 6.99. Their density-of-states mass, with all bands and valleys, is 9.43 mₑ. At the edge's own wavevector, the next band of its spin lies 0.15 eV higher. Among the states within 0.1 eV of the edge, that vertical distance falls to about 0.02 eV.", "Holes: 3.50 mₑ along b, 6.13 at 8° from a and 27.2 at 8° from the normal to the ab plane, with a harmonic mean of 6.18. Their density-of-states mass, with all bands and valleys, is 7.91 mₑ. At the edge's own wavevector, the next band of its spin lies 0.09 eV lower. Among the states within 0.1 eV of the edge, that vertical distance falls to about 0.01 eV.", "The magnetic cell is twice as large as the crystal's primitive cell. That folds the bands, so the next band can be the same one, brought from another wavevector.", "Each run chooses its own uniform k-mesh, which here has 120 points, so part of any difference from another run may be the mesh's."], "run_times": {"this_calculation": ["BoltzTraP2, band interpolation and Boltzmann transport (22 atoms, 12 bands, 490 irreducible k-points): 6 s on 4 vCPUs (AMD EPYC)."]}}], "notes_on_the_results": {"notes": ["HSE06 puts a band edge in another valley, so the masses may differ from these.", "The gap of these bands, 1.07 eV, is well under HSE06's, 2.23, so their edges may be other states than the real ones, or have other shapes.", "The magnetic cell is twice as large as the crystal's primitive cell. That folds the bands, so the next band can be the same one, brought from another wavevector.", "The remaining notes are on the crystal's structure and ground state.", "Without a U, the gap in r²SCAN of a compound with moments on an open d shell can be several times too narrow."], "on_the_method": {"known_error": "We have no test on magnets or on bands as narrow as its electrons' and holes', whose masses depend strongly on the functional, and whose real carriers often hop as small polarons."}}, "run_times": {"this_property": ["Our DFT code, r²SCAN single point with band energies, 5 runs (22 atoms, 96 k-points, spin-polarised): from 41 s (bands at 144 k-points) to 2.7 min (bands at 320 k-points) on 16 vCPUs (Intel Xeon), summing to 8.5 min.", "BoltzTraP2, band interpolation and Boltzmann transport (22 atoms, 12 bands, 462 irreducible k-points): 5 s on 4 vCPUs (AMD EPYC).", "Together these used 2.3 vCPU-hours."]}}